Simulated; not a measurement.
{"material": "amorphous Zr₀.₈Sr₀.₂O₁.₈ on GaN", "family": "amorphous insulators on GaN and silicon carbide", "design": {"channel": "GaN", "host": "Zr", "guest": "Sr", "share": 0.2, "nitrogen": 0}, "what": "one cell of amorphous Zr₀.₈Sr₀.₂O₁.₈", "formula": "Sr7Zr28O63", "method": "Quenched from the melt with the learned potential PET-MAD, which also gave the vibrations, and relaxed with its cell in r²SCAN (our DFT code). The gap with vibrations is from one snapshot, so its difference from the gap at rest is noisy. A gap is at Γ. It passes over one filled level for every 20 anions, and up to as many empty ones that are spread over fewer than ten atoms. The optical permittivity is from r²SCAN in VASP.", "check_against_measurements": {"summary": "Barriers for holes were compared with 18 photoemission values from three groups, mostly of simple oxides on GaN. A change of insulator within one group's values was 0.63 eV off, against 1.03 eV for predicting no change, but among the metal oxides alone it was hardly better than predicting no change. Barriers for electrons failed the same check (1.6 eV off, no better than no change), and oxynitrides, the interface's own dipole and the other properties are unchecked.", "properties": {"barrier for holes": {"bar": "missed, with an error in a change of 0.63 eV, where 0.5 was allowed and predicting no change gives 1.03", "least_change_taken_as_resolved": "0.65 eV"}}, "failed": {"barrier for electrons": "an error in a change of 1.63 eV, against a bar of 0.50 and 1.60 for predicting no change"}}, "known_limit": "Against 12 measured cases on GaN and SiC, ten of this method's conduction edges were within about 0.8 eV, as often high as low. MgO's was about 3 eV too low, and that of an oxide of Al and Ti 1.5 eV too high. So a change in the barrier for electrons between insulators was no better than predicting none.", "caveats": ["By our own rule, a cell is partly crystallised if its cations' strongest Bragg peak is over half a perfect crystal's. Glassy ones have 0.15 to 0.4 of it, and some lie between.", "The hybrid's gaps of these glasses can miss those of real films by about 2 eV either way. Silica's is 9.9 eV against a measured 8.9 (Afanas'ev and Stesmans, 2000), and MgO's barriers on GaN are 2.3 eV for holes and 0.1 for electrons, against a measured 1.2 and 2.8 (Supardan and colleagues, 2019)."], "quench_ps": 13.8, "partly_crystallised": false, "density_g_cm3": 4.967, "optical_permittivity_zz": 3.94, "gap_ev": {"r2scan": 4.318, "hse06": 5.411, "dielectric_dependent_pbe0": 6.216, "dielectric_dependent_pbe0_with_vibrations": 5.969}, "cations": {"Sr": {"anions_around": 6.857, "median_bond_angstrom": 2.589}, "Zr": {"anions_around": 6.107, "median_bond_angstrom": 2.107}}, "largest_force_left_ev_angstrom": 0.033, "structure_from_learned_potential": {"lattice_angstrom": [[11.195, 0.0, 0.0], [0.0, 11.195, 0.0], [0.0, 0.0, 11.195]], "sites_fractional": [["O", 0.966, 0.5621, 0.034], ["Zr", 0.5376, 0.6058, 0.0223], ["O", 0.8435, 0.7322, 0.5496], ["O", 0.7399, 0.9903, 0.1263], ["Zr", 0.4866, 0.95, 0.6269], ["Zr", 0.2127, 0.9739, 0.853], ["O", 0.721, 0.6473, 0.9977], ["Zr", 0.8577, 0.8123, 0.3933], ["O", 0.2058, 0.3234, 0.961], ["O", 0.0312, 0.8633, 0.4796], ["Zr", 0.5581, 0.2599, 0.4851], ["O", 0.1746, 0.3672, 0.5065], ["O", 0.9301, 0.0901, 0.5711], ["O", 0.6087, 0.5265, 0.636], ["O", 0.503, 0.1782, 0.3272], ["Zr", 0.0327, 0.049, 0.4175], ["Zr", 0.9991, 0.7793, 0.6436], ["Zr", 0.031, 0.4697, 0.5497], ["O", 0.3225, 0.0932, 0.9433], ["Zr", 0.2597, 0.2052, 0.0961], ["O", 0.5375, 0.0419, 0.784], ["O", 0.8761, 0.4289, 0.4756], ["Zr", 0.513, 0.3474, 0.1993], ["Sr", 0.018, 0.2498, 0.8686], ["O", 0.321, 0.8541, 0.9946], ["O", 0.4266, 0.3661, 0.5484], ["O", 0.4562, 0.1132, 0.5433], ["O", 0.912, 0.8319, 0.0743], ["O", 0.0573, 0.6141, 0.65], ["Zr", 0.4707, 0.5399, 0.5148], ["O", 0.6722, 0.8694, 0.9142], ["O", 0.6532, 0.2495, 0.886], ["Sr", 0.2332, 0.7356, 0.4342], ["O", 0.878, 0.0785, 0.9409], ["O", 0.7271, 0.2059, 0.4156], ["O", 0.5251, 0.4891, 0.8827], ["O", 0.6904, 0.2757, 0.6295], ["O", 0.8628, 0.3084, 0.0237], ["O", 0.4042, 0.5076, 0.0904], ["Zr", 0.3258, 0.7093, 0.777], ["Zr", 0.639, 0.4013, 0.7655], ["Zr", 0.9567, 0.0064, 0.1016], ["Sr", 0.0466, 0.727, 0.9374], ["O", 0.9835, 0.2231, 0.3762], ["O", 0.3738, 0.8971, 0.7682], ["O", 0.9002, 0.8156, 0.779], ["Zr", 0.4809, 0.1783, 0.8906], ["O", 0.1444, 0.7173, 0.1612], ["Zr", 0.7357, 0.1585, 0.0242], ["Zr", 0.0314, 0.5812, 0.208], ["O", 0.4867, 0.7198, 0.8698], ["O", 0.5652, 0.9629, 0.3395], ["O", 0.4062, 0.3111, 0.7933], ["O", 0.3606, 0.649, 0.6156], ["O", 0.1453, 0.0991, 0.7614], ["O", 0.2116, 0.0799, 0.442], ["O", 0.299, 0.0537, 0.1956], ["Zr", 0.8076, 0.481, 0.0289], ["Sr", 0.7389, 0.5395, 0.3509], ["O", 0.7772, 0.4721, 0.8406], ["O", 0.7147, 0.78, 0.2678], ["O", 0.3263, 0.3058, 0.2413], ["Sr", 0.2695, 0.2213, 0.6261], ["O", 0.3439, 0.5535, 0.3776], ["O", 0.9182, 0.6781, 0.3008], ["O", 0.1126, 0.4097, 0.2079], ["O", 0.0766, 0.1775, 0.1033], ["Sr", 0.7757, 0.9995, 0.7538], ["Zr", 0.8613, 0.2536, 0.5392], ["O", 0.6367, 0.4776, 0.1275], ["O", 0.431, 0.2827, 0.039], ["O", 0.0679, 0.9644, 0.2459], ["O", 0.6389, 0.8762, 0.6303], ["O", 0.5629, 0.4097, 0.3692], ["Zr", 0.3752, 0.0351, 0.3677], ["O", 0.8599, 0.1454, 0.1869], ["Zr", 0.9636, 0.292, 0.2023], ["O", 0.8765, 0.4514, 0.2106], ["Zr", 0.7374, 0.8138, 0.078], ["O", 0.8419, 0.9879, 0.3634], ["O", 0.5577, 0.6649, 0.4119], ["O", 0.101, 0.5546, 0.3883], ["O", 0.9812, 0.3308, 0.66], ["O", 0.5395, 0.7761, 0.1094], ["Zr", 0.5293, 0.7948, 0.2975], ["Zr", 0.2235, 0.8821, 0.1453], ["Zr", 0.2329, 0.4227, 0.3494], ["Zr", 0.4959, 0.9069, 0.9314], ["O", 0.2574, 0.5782, 0.8712], ["Sr", 0.7049, 0.6995, 0.75], ["O", 0.558, 0.0606, 0.0132], ["O", 0.3488, 0.844, 0.2741], ["O", 0.1608, 0.8099, 0.761], ["O", 0.3863, 0.892, 0.4883], ["Zr", 0.3439, 0.4284, 0.9286], ["O", 0.6517, 0.2331, 0.1692], ["Zr", 0.6948, 0.0858, 0.2871], ["O", 0.1069, 0.9474, 0.9999]]}, "structure_after_r2scan": {"lattice_angstrom": [[11.12, 0.021, -0.042], [0.021, 11.43, 0.013], [-0.042, 0.013, 10.983]], "sites_fractional": [["O", 0.9728, 0.5601, 0.0351], ["Zr", 0.5396, 0.6082, 0.0231], ["O", 0.845, 0.7266, 0.5431], ["O", 0.7438, 0.9905, 0.125], ["Zr", 0.4888, 0.9526, 0.6238], ["Zr", 0.213, 0.9711, 0.8502], ["O", 0.724, 0.6492, 0.0011], ["Zr", 0.866, 0.8126, 0.3887], ["O", 0.21, 0.3248, 0.9547], ["O", 0.033, 0.8636, 0.4842], ["Zr", 0.5523, 0.2609, 0.4829], ["O", 0.1627, 0.3643, 0.5185], ["O", 0.926, 0.0914, 0.5772], ["O", 0.6039, 0.517, 0.6291], ["O", 0.5019, 0.1778, 0.3247], ["Zr", 0.0287, 0.0502, 0.4252], ["Zr", 0.9995, 0.7714, 0.6458], ["Zr", 0.0239, 0.4691, 0.5583], ["O", 0.3214, 0.0966, 0.9362], ["Zr", 0.2617, 0.2074, 0.0953], ["O", 0.5406, 0.0413, 0.7825], ["O", 0.8712, 0.4253, 0.4772], ["Zr", 0.5154, 0.3507, 0.1961], ["Sr", 0.0183, 0.2464, 0.87], ["O", 0.3209, 0.8589, 0.9944], ["O", 0.4016, 0.3662, 0.5148], ["O", 0.4535, 0.1161, 0.545], ["O", 0.9146, 0.8355, 0.0738], ["O", 0.0475, 0.6076, 0.6673], ["Zr", 0.467, 0.5376, 0.5057], ["O", 0.6741, 0.8691, 0.912], ["O", 0.6536, 0.2504, 0.8856], ["Sr", 0.2343, 0.7352, 0.4281], ["O", 0.8789, 0.0816, 0.9387], ["O", 0.7219, 0.2002, 0.4191], ["O", 0.5271, 0.4961, 0.8807], ["O", 0.6832, 0.2774, 0.6285], ["O", 0.8642, 0.3109, 0.0262], ["O", 0.41, 0.5034, 0.0903], ["Zr", 0.3285, 0.7097, 0.7745], ["Zr", 0.6363, 0.3989, 0.767], ["Zr", 0.9552, 0.008, 0.1026], ["Sr", 0.0485, 0.725, 0.9401], ["O", 0.9788, 0.2201, 0.3807], ["O", 0.3764, 0.8964, 0.7663], ["O", 0.8994, 0.8121, 0.7801], ["Zr", 0.4821, 0.1756, 0.887], ["O", 0.1472, 0.7188, 0.1689], ["Zr", 0.7373, 0.1608, 0.0246], ["Zr", 0.0379, 0.5761, 0.2139], ["O", 0.4896, 0.7218, 0.8688], ["O", 0.5638, 0.9648, 0.346], ["O", 0.4209, 0.3149, 0.7849], ["O", 0.3607, 0.6466, 0.6113], ["O", 0.1419, 0.0933, 0.7578], ["O", 0.2091, 0.0854, 0.4429], ["O", 0.2962, 0.0559, 0.1935], ["Zr", 0.8117, 0.4828, 0.0299], ["Sr", 0.7409, 0.5451, 0.3541], ["O", 0.7758, 0.4725, 0.8411], ["O", 0.7162, 0.7844, 0.2696], ["O", 0.328, 0.3077, 0.2404], ["Sr", 0.2653, 0.2193, 0.6285], ["O", 0.3392, 0.5549, 0.368], ["O", 0.9201, 0.6775, 0.2945], ["O", 0.114, 0.4046, 0.2192], ["O", 0.0782, 0.1805, 0.1041], ["Sr", 0.782, 0.9948, 0.7506], ["Zr", 0.8577, 0.2542, 0.5412], ["O", 0.6407, 0.4791, 0.1266], ["O", 0.4339, 0.282, 0.035], ["O", 0.0665, 0.9637, 0.2491], ["O", 0.6395, 0.8734, 0.6271], ["O", 0.5693, 0.4095, 0.3679], ["Zr", 0.3723, 0.0381, 0.3674], ["O", 0.8605, 0.1462, 0.1872], ["Zr", 0.9638, 0.2926, 0.2046], ["O", 0.8804, 0.4523, 0.2145], ["Zr", 0.7404, 0.8152, 0.0776], ["O", 0.8418, 0.9869, 0.3648], ["O", 0.5515, 0.6648, 0.4069], ["O", 0.1014, 0.5518, 0.3994], ["O", 0.9713, 0.3298, 0.6678], ["O", 0.5403, 0.779, 0.1075], ["Zr", 0.5312, 0.8, 0.2977], ["Zr", 0.2204, 0.8838, 0.1467], ["Zr", 0.2387, 0.4158, 0.3637], ["Zr", 0.4981, 0.9074, 0.9308], ["O", 0.2666, 0.5789, 0.8716], ["Sr", 0.7017, 0.6967, 0.7456], ["O", 0.5589, 0.0611, 0.0133], ["O", 0.351, 0.8502, 0.2734], ["O", 0.1624, 0.807, 0.7597], ["O", 0.3773, 0.8972, 0.4923], ["Zr", 0.3498, 0.428, 0.9254], ["O", 0.6529, 0.2347, 0.1693], ["Zr", 0.6935, 0.0844, 0.2886], ["O", 0.106, 0.9491, 0.9986]]}, "run_times": ["r²SCAN and HSE06 on the channel's crystal in our DFT code (4 atoms): 11 s on 16 vCPUs (Intel Xeon).", "melt, quench and vibrations of the glass with PET-MAD, 6 runs (98 atoms): 1,783 to 4,442 s each on 4 vCPUs (AMD EPYC).", "r²SCAN relaxation of the glass in our DFT code, 6 runs (98 atoms): 86 to 854 s each on 16 vCPUs (AMD EPYC).", "levels of the glass in our DFT code, once with HSE06 and twice with dielectric-dependent PBE0, 6 runs (98 atoms): 192 to 297 s each on 16 vCPUs (AMD EPYC, Intel Xeon).", "melt and quench of the insulator on the channel with PET-MAD, 10 runs (275 atoms): 1,484 to 3,300 s each on 16 vCPUs (AMD EPYC).", "r²SCAN relaxation of the stack in our DFT code, 10 runs (365 atoms): 308 to 702 s each on 16 vCPUs (AMD EPYC, Intel Xeon)."]}